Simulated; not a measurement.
{"formula": "ZrNbMn2", "space_group": "P4/mmm", "property": "magnetic moments under pressure", "method": {"name": "r²SCAN, from cells of slightly less and more volume with the shape and atoms relaxed, at 0 K", "program": "dft", "known_error": "In our tests of r²SCAN on three strongly magnetic metals, the net moment's fall with pressure was within 12% of the measured one in two of them, but three times too small in YFe₂, and in 29 crystals whose d ln m/d ln V was 1 or more, another meta-GGA found no magnetic order in half, and typically differed by a factor of two in the rest."}, "notes": ["r²SCAN can give V, Cr or Mn moments that are too large, or that the real metal lacks, and may then make it far too soft. In one test, on ten metals in which a third or more of the atoms were of those elements and had at least 1 μB, three bulk moduli were 24 to 43% below the measured ones, and the rest within 18%.", "The remaining notes are on the crystal's structure and ground state.", "r²SCAN can give a metal moments that are too large, or that the real one lacks, and can choose the wrong order.", "r²SCAN's large moments on Mn made several metals' volumes over 5% too large in our tests."], "caution": "The crystal's structure or ground state is in some doubt; see the notes after the results.", "values": {"log_moment_slope_with_log_volume": 1.19, "hydrostatic_bulk_modulus_GPa": 91.0}, "structure": {"cell": {"a": 3.185, "c": 6.861}, "sites": [["Zr", "1a", 0, 0, 0], ["Nb", "1b", 0, 0, 0.5], ["Mn", "2h", 0.5, 0.5, 0.2875]], "relaxed_in": "r²SCAN", "starting_structure": "a calculated one from the Alexandria database"}, "ground_state": {"method": "r²SCAN", "program": "dft", "energy_above_hull_meV_per_atom": 157, "magnetic_order": "ferrimagnetic"}, "notes_on_the_results": {"notes": ["With 2% less and more volume (steps of 0.02 in ln V), and the shape and atoms relaxed, in the same magnetic order, the pressure changes by +1.86 and −1.78 GPa, which is a bulk modulus of 91.0 GPa. Each 1% of volume changes a by 0.30% and c by 0.39%.", "The integral of the spin density's size, which is 2.30 μB per atom, changes by −2.43% when squeezed and by +2.32% when stretched, so d ln m/d ln V is 1.19. The net moment changes by −0.106 and +0.084 μB per formula unit.", "The remaining notes are on the crystal's structure and ground state.", "Another structure of this formula, one built by analogy with a form of ZrNbTc₂, in space group I4/mmm, lies 30 meV per atom below the crystal."]}, "run_times": {"this_property": ["r²SCAN relaxation in a fixed cell, 7 runs (4 atoms, 3,072 k-points, spin-polarised): from 9 s (1 step) to 19 s (3 steps) on 16 vCPUs (AMD EPYC), summing to 1.7 min."]}}